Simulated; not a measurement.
{"material": "In₀.₀₆₂₅Ga₀.₉₃₇₅N/In₀.₁₂₅Al₀.₈₇₅N on GaN(0001)", "family": "junctions of wurtzite nitrides and oxides", "design": {"substrate": "GaN", "face": "0001", "first": "In0.0625Ga0.9375N", "second": "In0.125Al0.875N"}, "junction": "In₀.₀₆₂₅Ga₀.₉₃₇₅N/In₀.₁₂₅Al₀.₈₇₅N on GaN(0001)", "substrate": "GaN", "face": "0001", "method": "VASP. Each layer is strained to the substrate's lattice and relaxed in r²SCAN+rVV10. Its band edges are HSE06's, plus the shift that spin–orbit coupling gives the valence edge in r²SCAN. A superlattice of the two, relaxed in r²SCAN, lines them up. An alloy's conduction edge is the centre of its lowest unfolded valley.", "check_against_measurements": {"summary": "Against ten measured wurtzite junctions, all with GaN or ZnO as one side, changes in the barrier for holes were worse than predicting none. That comes from ScAlN on GaN, which missed a second-hand value (Jin et al., 2020, as quoted by Lonergan et al., 2026) by 0.79 eV. Our DFT code gives the same barrier within 0.01, and the cause is unchecked. Scandium was left out of these rules after that was seen. The other nine missed by 0.07 on average, where their measured barriers average only 0.11 and none is over 0.25, so they miss the bar too. Of four barriers for electrons, two came out at about half the measured value, and one at over twice it. Larger barriers are unchecked, and the gaps weren't scored.", "properties": {"barrier for electrons": {"bar": "missed, with only four measured junctions against the six needed, which were 0.18 eV off on barriers that average 0.33", "least_change_taken_as_resolved": "0.35 eV"}, "barrier for holes": {"bar": "missed, with an error in a change of 0.25 eV, or 0.09 without one junction with scandium, where predicting no change has 0.17 and the bar is half of that", "least_change_taken_as_resolved": "0.35 eV"}}, "failed": {"barrier for holes, counting one junction with scandium, which was then left out of the family": "an error in a change of 0.25 eV, against a bar of 0.09 and 0.17 for predicting no change"}}, "limits": "The atoms are at rest and the interfaces abrupt. Each layer is taken as coherent and uniform, whether or not it could be grown so. This method's gaps are mostly too small, by up to about 0.3 eV in cubic III–V compounds, 0.5 in cubic II–VI ones and 0.9 in ZnO, so it can close a narrow gap that is really open. On this polar face the layers' polarisation gives them fields. The barriers are the steps at the interfaces, without those. An alloy's small cell can split its top valence bands without any strain, which lifts its valence edge. The small cell also mixes the valleys, so the conduction edge can lie 0.3 eV above the cell's lowest level, and is then uncertain by about 0.1. The line-up is the mean over two cuts of the alloy's cell, of which the first is shown.", "definition": "A barrier is the step in energy that a carrier meets in passing from the first layer into the second, as the mean of the superlattice's two interfaces. For electrons it is the second layer's conduction edge less the first's, and for holes the first layer's valence edge less the second's.", "barriers_eV": {"HSE06": {"electrons": 0.835, "holes": 0.54}, "HSE06 with spin–orbit coupling": {"electrons": 0.835, "holes": 0.541}}, "alignment_as_calculated": "of type I, with both carriers in the first layer", "fields_along_0001_in_the_superlattices_layers_MV_per_cm": [-3.7, 4.6], "first_layer": {"material": "In0.0625Ga0.9375N", "cell": "one special quasirandom structure of 32 atoms", "unstrained_a_by_Vegards_law_A": 3.204, "mean_strain_in_plane_percent": -0.69, "strain_along_growth_axis_percent": 0.42, "mean_tensile_stress_in_plane_GPa": -3.1, "mean_bond_lengths_A": {"Ga–N": 1.945, "In–N": 2.089}, "band_gap_eV": {"HSE06": 2.964, "HSE06 with spin–orbit coupling": 2.962}, "HSE06_valleys_above_conduction_edge_eV": {"Γ": [0.0], "U": [2.26, 2.26, 2.26], "K": [3.16], "M": [3.35, 3.35, 3.35]}, "r2SCAN_splitting_of_top_two_valence_bands_by_strain_and_the_cells_low_symmetry_eV": 0.008, "structure_before_relaxing": {"cell_A": [[6.364, 0.0, 0.0], [-3.182, 5.511, 0.0], [0.0, 0.0, 10.471]], "symbols": ["In", "N", "Ga", "N", "Ga", "N", "Ga", "N", "Ga", "N", "Ga", "N", "Ga", "N", "Ga", "N", "Ga", "N", "Ga", "N", "Ga", "N", "Ga", "N", "Ga", "N", "Ga", "N", "Ga", "N", "Ga", "N"], "positions_A": [[0.0, 1.837, 1.309], [0.0, 1.837, 3.272], [1.591, 0.919, 3.927], [1.591, 0.919, 0.654], [0.0, 1.837, 6.544], [0.0, 1.837, 8.508], [1.591, 0.919, 9.162], [1.591, 0.919, 5.89], [-1.591, 4.593, 1.309], [-1.591, 4.593, 3.272], [0.0, 3.674, 3.927], [0.0, 3.674, 0.654], [-1.591, 4.593, 6.544], [-1.591, 4.593, 8.508], [0.0, 3.674, 9.162], [0.0, 3.674, 5.89], [3.182, 1.837, 1.309], [3.182, 1.837, 3.272], [4.773, 0.919, 3.927], [4.773, 0.919, 0.654], [3.182, 1.837, 6.544], [3.182, 1.837, 8.508], [4.773, 0.919, 9.162], [4.773, 0.919, 5.89], [1.591, 4.593, 1.309], [1.591, 4.593, 3.272], [3.182, 3.674, 3.927], [3.182, 3.674, 0.654], [1.591, 4.593, 6.544], [1.591, 4.593, 8.508], [3.182, 3.674, 9.162], [3.182, 3.674, 5.89]]}, "structure_after_relaxing": {"cell_A": [[6.364, 0.0, 0.0], [-3.182, 5.511, 0.0], [0.0, 0.0, 10.472]], "symbols": ["In", "N", "Ga", "N", "Ga", "N", "Ga", "N", "Ga", "N", "Ga", "N", "Ga", "N", "Ga", "N", "Ga", "N", "Ga", "N", "Ga", "N", "Ga", "N", "Ga", "N", "Ga", "N", "Ga", "N", "Ga", "N"], "positions_A": [[0.0, 1.837, 1.336], [-0.0, 1.837, 3.447], [1.608, 0.909, 3.969], [1.684, 0.865, 0.591], [0.0, 1.837, 6.544], [0.0, 1.837, 8.511], [1.604, 0.911, 9.129], [1.599, 0.914, 5.917], [-1.582, 4.598, 1.297], [-1.587, 4.595, 3.269], [-0.0, 3.694, 3.969], [0.0, 3.781, 0.591], [-1.599, 4.588, 6.548], [-1.602, 4.587, 8.492], [-0.0, 3.69, 9.129], [0.0, 3.684, 5.917], [3.182, 1.827, 1.297], [3.182, 1.832, 3.269], [4.756, 0.909, 3.969], [4.68, 0.865, 0.591], [3.182, 1.846, 6.548], [3.182, 1.85, 8.492], [4.76, 0.911, 9.129], [4.765, 0.914, 5.917], [1.582, 4.598, 1.297], [1.587, 4.595, 3.269], [3.182, 3.674, 3.913], [3.182, 3.674, 0.661], [1.599, 4.588, 6.548], [1.602, 4.587, 8.492], [3.182, 3.674, 9.166], [3.182, 3.674, 5.872]]}}, "second_layer": {"material": "In0.125Al0.875N", "cell": "one special quasirandom structure of 32 atoms", "unstrained_a_by_Vegards_law_A": 3.157, "mean_strain_in_plane_percent": 0.79, "strain_along_growth_axis_percent": -0.35, "mean_tensile_stress_in_plane_GPa": 3.5, "mean_bond_lengths_A": {"Al–N": 1.909, "In–N": 2.1}, "band_gap_eV": {"HSE06": 4.338, "HSE06 with spin–orbit coupling": 4.338}, "HSE06_valleys_above_conduction_edge_eV": {"Γ": [0.0], "U": [1.48, 1.49, 1.48], "K": [1.84], "M": [2.26, 2.24, 2.26]}, "r2SCAN_splitting_of_top_two_valence_bands_by_strain_and_the_cells_low_symmetry_eV": 0.122, "structure_before_relaxing": {"cell_A": [[6.364, 0.0, 0.0], [-3.182, 5.511, 0.0], [0.0, 0.0, 10.078]], "symbols": ["In", "N", "Al", "N", "Al", "N", "Al", "N", "Al", "N", "In", "N", "Al", "N", "Al", "N", "Al", "N", "Al", "N", "Al", "N", "Al", "N", "Al", "N", "Al", "N", "Al", "N", "Al", "N"], "positions_A": [[0.0, 1.837, 1.26], [0.0, 1.837, 3.149], [1.591, 0.919, 3.779], [1.591, 0.919, 0.63], [0.0, 1.837, 6.299], [0.0, 1.837, 8.189], [1.591, 0.919, 8.818], [1.591, 0.919, 5.669], [-1.591, 4.593, 1.26], [-1.591, 4.593, 3.149], [0.0, 3.674, 3.779], [0.0, 3.674, 0.63], [-1.591, 4.593, 6.299], [-1.591, 4.593, 8.189], [0.0, 3.674, 8.818], [0.0, 3.674, 5.669], [3.182, 1.837, 1.26], [3.182, 1.837, 3.149], [4.773, 0.919, 3.779], [4.773, 0.919, 0.63], [3.182, 1.837, 6.299], [3.182, 1.837, 8.189], [4.773, 0.919, 8.818], [4.773, 0.919, 5.669], [1.591, 4.593, 1.26], [1.591, 4.593, 3.149], [3.182, 3.674, 3.779], [3.182, 3.674, 0.63], [1.591, 4.593, 6.299], [1.591, 4.593, 8.189], [3.182, 3.674, 8.818], [3.182, 3.674, 5.669]]}, "structure_after_relaxing": {"cell_A": [[6.364, 0.0, 0.0], [-3.182, 5.511, 0.0], [0.0, 0.0, 10.091]], "symbols": ["In", "N", "Al", "N", "Al", "N", "Al", "N", "Al", "N", "In", "N", "Al", "N", "Al", "N", "Al", "N", "Al", "N", "Al", "N", "Al", "N", "Al", "N", "Al", "N", "Al", "N", "Al", "N"], "positions_A": [[-0.0, 1.823, 1.212], [-0.0, 1.698, 3.331], [1.598, 0.904, 3.81], [1.73, 0.857, 0.556], [-0.0, 1.807, 6.335], [-0.0, 1.82, 8.252], [1.617, 0.911, 8.773], [1.601, 0.899, 5.729], [-1.598, 4.612, 1.183], [-1.717, 4.679, 3.086], [0.0, 3.72, 3.814], [0.0, 3.822, 0.577], [-1.614, 4.589, 6.344], [-1.616, 4.591, 8.229], [0.0, 3.694, 8.759], [-0.0, 3.671, 5.941], [3.182, 1.826, 1.23], [3.182, 1.835, 3.18], [4.766, 0.904, 3.81], [4.634, 0.857, 0.556], [3.182, 1.84, 6.282], [3.182, 1.85, 8.177], [4.747, 0.911, 8.773], [4.763, 0.899, 5.729], [1.598, 4.612, 1.183], [1.717, 4.679, 3.086], [3.182, 3.693, 3.738], [3.182, 3.661, 0.63], [1.614, 4.589, 6.344], [1.616, 4.591, 8.229], [3.182, 3.663, 8.812], [3.182, 3.676, 5.674]]}}, "superlattice_before_relaxing": {"cell_A": [[6.364, 0.0, 0.0], [-3.182, 5.511, 0.0], [0.0, 0.0, 30.845]], "symbols": ["In", "N", "Ga", "N", "Ga", "N", "Ga", "N", "Ga", "N", "Ga", "N", "Ga", "N", "Ga", "N", "Ga", "N", "Ga", "N", "Ga", "N", "Ga", "N", "Ga", "N", "Ga", "N", "Ga", "N", "Ga", "N", "In", "N", "Ga", "N", "Ga", "N", "Ga", "N", "Ga", "N", "Ga", "N", "Ga", "N", "Ga", "N", "In", "N", "Al", "N", "Al", "N", "Al", "N", "Al", "N", "In", "N", "Al", "N", "Al", "N", "Al", "N", "Al", "N", "Al", "N", "Al", "N", "Al", "N", "Al", "N", "Al", "N", "Al", "N", "In", "N", "Al", "N", "Al", "N", "In", "N", "Al", "N", "Al", "N", "Al", "N", "Al", "N"], "positions_A": [[0.0, 1.837, 1.336], [0.0, 1.837, 3.447], [1.608, 0.909, 3.969], [1.684, 0.865, 0.591], [0.0, 1.837, 6.544], [0.0, 1.837, 8.511], [1.604, 0.911, 9.129], [1.599, 0.914, 5.917], [-1.582, 4.598, 1.297], [-1.587, 4.595, 3.269], [-0.0, 3.694, 3.969], [0.0, 3.781, 0.591], [-1.599, 4.588, 6.548], [-1.602, 4.587, 8.492], [-0.0, 3.69, 9.129], [0.0, 3.684, 5.917], [3.182, 1.827, 1.297], [3.182, 1.832, 3.269], [4.756, 0.909, 3.969], [4.68, 0.865, 0.591], [3.182, 1.846, 6.548], [3.182, 1.85, 8.492], [4.76, 0.911, 9.129], [4.765, 0.914, 5.917], [1.582, 4.598, 1.297], [1.587, 4.595, 3.269], [3.182, 3.674, 3.913], [3.182, 3.674, 0.661], [1.599, 4.588, 6.548], [1.602, 4.587, 8.492], [3.182, 3.674, 9.166], [3.182, 3.674, 5.872], [0.0, 1.837, 11.808], [0.0, 1.837, 13.919], [1.608, 0.909, 14.441], [1.684, 0.865, 11.063], [-1.582, 4.598, 11.77], [-1.587, 4.595, 13.741], [-0.0, 3.694, 14.441], [0.0, 3.781, 11.063], [3.182, 1.827, 11.77], [3.182, 1.832, 13.741], [4.756, 0.909, 14.441], [4.68, 0.865, 11.063], [1.582, 4.598, 11.77], [1.587, 4.595, 13.741], [3.182, 3.674, 14.385], [3.182, 3.674, 11.133], [-0.0, 1.823, 16.92], [-0.0, 1.698, 19.039], [1.598, 0.904, 19.518], [1.73, 0.857, 16.264], [-0.0, 1.807, 22.043], [-0.0, 1.82, 23.961], [1.617, 0.911, 24.481], [1.601, 0.899, 21.437], [-1.598, 4.612, 16.891], [-1.717, 4.679, 18.794], [-0.0, 3.72, 19.522], [-0.0, 3.822, 16.285], [-1.614, 4.589, 22.053], [-1.616, 4.591, 23.937], [-0.0, 3.694, 24.468], [-0.0, 3.671, 21.65], [3.182, 1.826, 16.938], [3.182, 1.835, 18.888], [4.766, 0.904, 19.518], [4.634, 0.857, 16.264], [3.182, 1.84, 21.99], [3.182, 1.85, 23.885], [4.747, 0.911, 24.481], [4.763, 0.899, 21.437], [1.598, 4.612, 16.891], [1.717, 4.679, 18.794], [3.182, 3.693, 19.447], [3.182, 3.661, 16.339], [1.614, 4.589, 22.053], [1.616, 4.591, 23.937], [3.182, 3.663, 24.52], [3.182, 3.676, 21.382], [-0.0, 1.823, 27.011], [-0.0, 1.698, 29.13], [1.598, 0.904, 29.609], [1.73, 0.857, 26.355], [-1.598, 4.612, 26.982], [-1.717, 4.679, 28.885], [-0.0, 3.72, 29.613], [-0.0, 3.822, 26.376], [3.182, 1.826, 27.029], [3.182, 1.835, 28.98], [4.766, 0.904, 29.609], [4.634, 0.857, 26.355], [1.598, 4.612, 26.982], [1.717, 4.679, 28.885], [3.182, 3.693, 29.538], [3.182, 3.661, 26.43]]}, "superlattice_after_relaxing": {"cell_A": [[6.364, 0.0, 0.0], [-3.182, 5.511, 0.0], [0.0, 0.0, 30.845]], "symbols": ["In", "N", "Ga", "N", "Ga", "N", "Ga", "N", "Ga", "N", "Ga", "N", "Ga", "N", "Ga", "N", "Ga", "N", "Ga", "N", "Ga", "N", "Ga", "N", "Ga", "N", "Ga", "N", "Ga", "N", "Ga", "N", "In", "N", "Ga", "N", "Ga", "N", "Ga", "N", "Ga", "N", "Ga", "N", "Ga", "N", "Ga", "N", "In", "N", "Al", "N", "Al", "N", "Al", "N", "Al", "N", "In", "N", "Al", "N", "Al", "N", "Al", "N", "Al", "N", "Al", "N", "Al", "N", "Al", "N", "Al", "N", "Al", "N", "Al", "N", "In", "N", "Al", "N", "Al", "N", "In", "N", "Al", "N", "Al", "N", "Al", "N", "Al", "N"], "positions_A": [[0.0, 1.761, 1.351], [0.0, 1.83, 3.472], [1.609, 0.918, 3.993], [1.706, 0.828, 0.589], [0.0, 1.844, 6.542], [-0.0, 1.843, 8.511], [1.6, 0.916, 9.118], [1.602, 0.92, 5.94], [-1.61, 4.587, 1.366], [-1.605, 4.603, 3.328], [0.0, 3.693, 3.964], [0.0, 3.758, 0.842], [-1.595, 4.592, 6.548], [-1.599, 4.592, 8.494], [-0.0, 3.693, 9.117], [0.0, 3.686, 5.922], [3.182, 1.82, 1.299], [3.182, 1.837, 3.284], [4.756, 0.918, 3.994], [4.659, 0.828, 0.589], [3.182, 1.848, 6.564], [3.182, 1.852, 8.505], [4.764, 0.916, 9.118], [4.763, 0.92, 5.94], [1.61, 4.587, 1.366], [1.606, 4.603, 3.328], [3.182, 3.669, 3.958], [3.182, 3.665, 0.616], [1.595, 4.592, 6.548], [1.599, 4.592, 8.494], [3.182, 3.682, 9.147], [3.182, 3.673, 5.909], [-0.0, 1.846, 11.809], [-0.0, 1.85, 13.941], [1.636, 0.908, 14.38], [1.676, 0.873, 11.056], [-1.586, 4.601, 11.737], [-1.595, 4.596, 13.705], [-0.0, 3.731, 14.406], [-0.0, 3.783, 11.055], [3.182, 1.84, 11.726], [3.182, 1.854, 13.686], [4.728, 0.908, 14.38], [4.687, 0.873, 11.056], [1.586, 4.601, 11.737], [1.595, 4.596, 13.705], [3.182, 3.677, 14.366], [3.182, 3.684, 11.109], [-0.0, 1.825, 16.92], [-0.0, 1.702, 19.034], [1.594, 0.91, 19.527], [1.74, 0.852, 16.306], [-0.0, 1.808, 22.043], [-0.0, 1.819, 23.943], [1.615, 0.91, 24.472], [1.601, 0.901, 21.43], [-1.605, 4.618, 16.934], [-1.723, 4.681, 18.814], [-0.0, 3.721, 19.532], [-0.0, 3.843, 16.354], [-1.613, 4.592, 22.051], [-1.615, 4.591, 23.921], [-0.0, 3.692, 24.458], [-0.0, 3.672, 21.644], [3.182, 1.835, 16.966], [3.182, 1.842, 18.898], [4.77, 0.91, 19.527], [4.624, 0.852, 16.307], [3.182, 1.839, 21.99], [3.182, 1.847, 23.872], [4.749, 0.91, 24.472], [4.763, 0.901, 21.43], [1.604, 4.618, 16.934], [1.722, 4.681, 18.814], [3.182, 3.695, 19.472], [3.182, 3.672, 16.353], [1.612, 4.592, 22.051], [1.615, 4.591, 23.921], [3.182, 3.663, 24.503], [3.182, 3.676, 21.385], [0.0, 1.82, 27.008], [0.0, 1.693, 29.124], [1.617, 0.888, 29.557], [1.728, 0.854, 26.334], [-1.6, 4.605, 26.956], [-1.722, 4.665, 28.842], [0.0, 3.73, 29.59], [0.0, 3.816, 26.351], [3.182, 1.827, 26.999], [3.182, 1.839, 28.925], [4.748, 0.888, 29.557], [4.637, 0.854, 26.334], [1.6, 4.605, 26.956], [1.722, 4.665, 28.842], [3.182, 3.686, 29.512], [3.182, 3.658, 26.393]]}, "run_times": ["r²SCAN+rVV10 relaxation of a strained layer in VASP, 2 runs (32 atoms): 1,568 to 2,400 s each on 16 vCPUs (AMD EPYC, Intel Xeon).", "r²SCAN and HSE06 levels of a strained layer in VASP, 2 runs (32 atoms): 1,230 to 2,507 s each on 16 vCPUs (AMD EPYC, Intel Xeon).", "r²SCAN levels of a strained layer, without and with spin–orbit coupling, in VASP, 2 runs (32 atoms): 554 to 1,528 s each on 16 vCPUs (AMD EPYC, Intel Xeon).", "r²SCAN relaxation of the superlattice in VASP, 3 runs (96 atoms): 1,766 to 4,611 s each on 60 vCPUs (Intel Xeon)."]}